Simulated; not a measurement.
{"formula": "Rb2NbSe3", "space_group": "P-1", "property": "electric field gradients and quadrupole couplings", "method": {"name": "r²SCAN+rVV10", "program": "dft", "known_error": "In our tests on 74 crystals, 83 quadrupole couplings of various elements lay typically 10% from the measured ones, and within 25% four times in five, though small ones can be far off."}, "notes": ["The gradients are for atoms at rest. Vzz is the tensor's principal value of largest size. A coupling is the size of eQVzz/h, for the isotope's tabulated quadrupole moment Q (Stone, IAEA, INDC(NDS)-0833, 2021). A site's number counts its element's sites in the structure's order.", "The remaining notes are on the crystal's structure and ground state.", "The gap in r²SCAN+rVV10 is typically 20 to 30% too narrow, by our tests."], "caution": "Some of these results are doubtful; see the notes after them.", "values": {"sites": {"Rb1": {"Vzz_1e21_V_per_m2": -2.02, "asymmetry": 0.98, "isotope": "87Rb", "quadrupole_coupling_size_MHz": 6.52, "highest_NQR_line_MHz": 3.75}, "Rb2": {"Vzz_1e21_V_per_m2": -1.61, "asymmetry": 0.97, "isotope": "87Rb", "quadrupole_coupling_size_MHz": 5.21, "highest_NQR_line_MHz": 2.98}, "Nb": {"Vzz_1e21_V_per_m2": -9.22, "asymmetry": 0.74, "Vzz_axis": "at 59° to its shortest bond (to Se)", "isotope": "93Nb", "quadrupole_coupling_size_MHz": 71.4, "highest_NQR_line_MHz": 11.3}, "Se1": {"Vzz_1e21_V_per_m2": 5.04, "asymmetry": 0.42}, "Se2": {"Vzz_1e21_V_per_m2": -3.09, "asymmetry": 0.3}, "Se3": {"Vzz_1e21_V_per_m2": 4.87, "asymmetry": 0.25}}}, "structure": {"cell": {"a": 7.255, "b": 7.736, "c": 8.817, "alpha": 73.89, "beta": 68.94, "gamma": 66.37}, "sites": [["Rb", "2i", 0.0859, 0.1925, 0.1408], ["Rb", "2i", 0.3483, 0.5578, 0.3077], ["Nb", "2i", 0.3765, 0.052, 0.6677], ["Se", "2i", 0.1544, 0.3712, 0.7196], ["Se", "2i", 0.2657, 0.9363, 0.488], ["Se", "2i", 0.3933, 0.8196, 0.9124]], "relaxed_in": "r²SCAN+rVV10", "starting_structure": "a calculated one from the Open Quantum Materials Database"}, "ground_state": {"method": "r²SCAN+rVV10", "program": "dft", "energy_above_hull_meV_per_atom": 29, "magnetic_order": "none"}, "notes_on_the_results": {"notes": ["By Löwdin's projections, Nb's d orbitals hold 4.05 electrons, and dxy + dx²−y² − (dxz + dyz)/2 − dz² is −0.26, with z along the axis of Vzz. These counts move charge from anions to cations, so they compare only between sites with like neighbours, and to about 0.03 electron. A positive imbalance makes Vzz more positive, but uneven p orbitals, which aren't counted, often outweigh it.", "Where the asymmetry is near 1, Vzz's sign and axis say little."]}, "run_times": {"this_property": ["r²SCAN+rVV10 single point with electric field gradients (12 atoms, 100 k-points): 13 s on 16 vCPUs (Intel Xeon).", "r²SCAN+rVV10 single point (12 atoms, 100 k-points): 20 s on 16 vCPUs (Intel Xeon).", "Together these used 8.8 vCPU-minutes."]}}